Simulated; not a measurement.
{"formula": "BaV6O11", "space_group": "Cmcm", "property": "core-level binding energy in X-ray photoemission", "of": {"line": "V 2p3/2"}, "method": {"name": "r²SCAN+U (U = 1 eV on V) without the valence electrons' spin–orbit coupling, with a core electron taken out of one atom in a supercell of 108 atoms, and the valence electrons relaxed (ΔSCF)", "program": "dft", "known_error": "We have set no line with a U against a measurement. Without one, r²SCAN's own energies in crystals with a gap were usually too high, by up to 1.3 eV for a 1s line and 3.8 for others."}, "notes": ["The spins were started in the crystal's ferromagnetic order. The calculated moment on V, if it is real, would split the line into a multiplet. The hole's spin is lined up with it in the cheaper way, and only that one energy is given. Whether the hole leaves its atom in the same spin state isn't checked.", "Counted from the valence band's top, an energy tells as much of that top as of the atom's charge, and a spectrum that is counted from the Fermi level would lie higher.", "The sites of V are numbered as the structure lists them, and a value without a site is the mean over its atoms.", "The energies are the calculation's own, with no measured line to set their scale. In the supercell, the DFT code's search for a lower state of the electrons was off. Satellites, vibrations and surfaces are left out.", "The remaining notes are on the crystal's structure and ground state.", "In our tests on oxides, the gap in r²SCAN with a U missed measured ones by 0.5 eV on average, and was about as often too wide as too narrow.", "r²SCAN+U can choose the wrong magnetic order, or give one to a crystal that really has none.", "With a U, an order of the d orbitals can distort a crystal far more than it really does."], "structure": {"cell": {"a": 5.801, "b": 10.159, "c": 13.315}, "sites": [["Ba", "4c", 0, 0.1692, 0.25], ["V", "4a", 0, 0, 0], ["V", "4c", 0, 0.834, 0.25], ["V", "8d", 0.25, 0.25, 0], ["V", "8f", 0, 0.4965, 0.6469], ["O", "4c", 0, 0.6529, 0.25], ["O", "8f", 0, 0.1716, 0.5847], ["O", "8f", 0, 0.3262, 0.0765], ["O", "8g", 0.2212, 0.4279, 0.25], ["O", "16h", 0.2429, 0.0885, 0.0783]], "relaxed_in": "r²SCAN+U (U = 1 eV on V)", "starting_structure": "a calculated one from the Materials Project"}, "values": {"binding_energy_from_the_valence_band_top_eV": 514.76, "binding_energy_from_the_valence_band_top_by_site_eV": {"V1": 514.46, "V2": 515.2, "V3": 515.0, "V4": 514.44}, "counted_from": "the valence band's top"}, "ground_state": {"method": "r²SCAN+U", "program": "dft", "energy_above_hull_meV_per_atom": 10, "magnetic_order": "ferromagnetic"}, "notes_on_the_results": {"notes": ["The hole leaves the supercell charged. The DFT code adds 0.15 eV for its periodic images, with the electrons' permittivity of 9.9 to 13.8 that it gives in PBEsol+U.", "The DFT code warns that with the hole at V1, V3 and V4 the electrons may not have ended in the intended state or in the lowest, so that energy is less sure.", "The remaining notes are on the crystal's structure and ground state.", "The crystal's relaxation began in space group P6_3/mmc with 36 atoms in the primitive cell, and didn't keep that symmetry."]}, "run_times": {"this_property": ["r²SCAN+U single point (36 atoms, 24 k-points, spin-polarised): 54 s on 4 vCPUs (Intel Xeon).", "r²SCAN+U single point (36 atoms, 81 k-points, spin-polarised): 16 s on 16 vCPUs (AMD EPYC).", "PBEsol+U DFPT permittivity and Born charges with their ground state (36 atoms, 108 k-points, further k-points of its own for the field's response, spin-polarised): 16 min on 16 vCPUs (AMD EPYC).", "pydefect, image-charge correction: 2 s on 4 vCPUs (AMD EPYC).", "r²SCAN+U ΔSCF core-level binding energy from a ground state and a core-hole run, 4 runs (108 atoms, 8 k-points, spin-polarised): 6.3 to 12 min each on 16 vCPUs (AMD EPYC), summing to 35 min.", "r²SCAN single point (36 atoms, 24 k-points, spin-polarised): 2.2 min on 4 vCPUs (Intel Xeon).", "r²SCAN ΔSCF core-level binding energy from a ground state and a core-hole run, 4 runs (108 atoms, 3×3×3 k-mesh, spin-polarised): 7.9 to 22 min each on 16 vCPUs (AMD EPYC), summing to 64 min.", "Together these used 31 vCPU-hours."]}}